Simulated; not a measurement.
{"formula": "Li5RuO5", "space_group": "C2/m", "property": "relaxed structure and formation energy", "method": {"name": "r²SCAN", "program": "dft", "known_error": "On oxides and halides in our tests, it missed measured formation enthalpies by 0.07 eV per atom and volumes by 1% on average. Its competing phases and elements may have used any of our builds. Put on one zero, their energies agreed within 0.13 meV per atom in nine of ten, but about one magnetic run in fifty ended in another state."}, "notes": ["A learned potential took the relaxation's first steps, and DFT finished it. No distortion of lower symmetry was looked for, except any that an order of spins or orbitals brings, so the crystal may be unstable against one.", "The hull is built from a list of measured and predicted phases of these elements, in the same method. Most of those were relaxed by a learned potential and then loosely by DFT, which in a few left the potential's cell as it was.", "In our tests the cohesive energies of 22 transition metals missed by 0.4 eV per atom on average, and a compound carries its elements' errors in proportion.", "A label such as Li1 counts that element's sites, in the structure's order.", "The formation energy is relative to bcc Li, hcp Ru and O₂ molecules.", "Our list of phases has no other structure of this formula, so none was compared.", "Its gap is called direct or indirect in the zone of the magnetic cell, which is twice as large as the crystal's primitive cell and folds its bands.", "The calculation leaves out spin–orbit coupling, which is strong on Ru, and can change or remove the moments, and with them the order and any gap.", "r²SCAN can choose the wrong magnetic order, or give one to a crystal that really has none."], "caution": "Some of these results are doubtful; see the notes after them.", "values": {"formation_energy_eV_per_atom": -1.85, "energy_above_hull_meV_per_atom": 5, "cohesive_energy_eV_per_atom": 4.43, "band_gap_eV": 1.43, "gap_is_direct": false, "least_direct_gap_eV": 1.45, "density_g_per_cm3": 3.54, "volume_Å3_per_atom": 9.2, "magnetic_order": "antiferromagnetic", "kind_of_order_is_decided_in_this_method": true, "net_moment_μB_per_formula_unit": 0.0, "dimensions_of_bonding": 3, "is_polar": false, "nearest_neighbours_Å": {"Li–O": 1.93, "Ru–O": 1.94}, "neighbours": {"Li1": "4 O (2 at 1.95 and 2 at 2.07 Å) [LiO₄ square, angles 86 to 94°]", "Li2": "5 O (4 at 1.93 to 2.00 and 1 at 2.32 Å) [LiO₅ square pyramid]", "Li3": "5 O at 1.97 to 2.22 Å [LiO₅ square pyramid]", "Ru": "6 O (2 at 1.94 and 4 at 1.96 Å) [RuO₆ octahedron]", "O1": "2 Ru at 1.94 Å (180° apart) and 4 Li (2 at 2.22 and 2 at 2.32 Å)", "O2": "5 Li at 1.93 to 1.98 Å and 1 Ru at 1.96 Å", "O3": "1 Ru at 1.96 Å and 5 Li at 1.97 to 2.07 Å"}, "shortest_distances_of_other_pairs_Å": {"Li–Li": 2.53, "Li–Ru": 2.8, "Ru–Ru": 3.87}, "lowest_mixture_of_other_formulas": [{"formula": "Li3RuO4", "space_group": "P2/c", "share_of_atoms": 0.727, "formation_energy_eV_per_atom": -1.808, "structure_is_from": "the Materials Project"}, {"formula": "Li2O", "space_group": "Fm-3m", "share_of_atoms": 0.273, "formation_energy_eV_per_atom": -1.982, "structure_is_from": "the Materials Project"}], "energy_above_that_mixture_meV_per_atom": 5}, "structure": {"cell": {"a": 9.583, "b": 3.873, "c": 5.748, "beta": 108.5}, "sites": [["Li", "2a", 0, 0, 0], ["Li", "4i", 0.2907, 0, 0.1579], ["Li", "4i", 0.3083, 0, 0.6385], ["Ru", "2c", 0, 0, 0.5], ["O", "2d", 0, 0.5, 0.5], ["O", "4i", 0.1456, 0, 0.3263], ["O", "4i", 0.1549, 0, 0.8182]], "relaxed_in": "r²SCAN", "before_relaxation": {"source": "a calculated one from the Alexandria database", "space_group": "C2/m", "cell": {"a": 9.88, "b": 3.827, "c": 5.871, "beta": 108.13}, "sites": [["Li", "2a", 0, 0, 0], ["Li", "4i", 0.2877, 0, 0.153], ["Li", "4i", 0.3026, 0, 0.6401], ["Ru", "2c", 0, 0, 0.5], ["O", "2d", 0, 0.5, 0.5], ["O", "4i", 0.1453, 0, 0.325], ["O", "4i", 0.1527, 0, 0.8188]]}}, "notes_on_the_results": {"notes": ["Through its 4 O, Li1 shares edges with 2 Li and 2 Ru, and corners with 12 Li (Li–O–Li 100 to 180°). Through its 5 O, Li2 shares edges with 6 Li and 2 Ru, and corners with 7 Li (Li–O–Li 98 to 180°) and 2 Ru. Through its 5 O, Li3 shares edges with 5 Li and 3 Ru, and corners with 9 Li (Li–O–Li 98 to 180°). Through its 6 O, Ru shares edges with 12 Li, and corners with 4 Li and 2 Ru (Ru–O–Ru 180°).", "The relaxed crystal is itself among the listed phases, one from Alexandria.", "Without a U, the gap in r²SCAN of a compound with moments on an open d shell can be several times too narrow."]}, "run_times": {"relaxation_and_ground_state": ["The learned potential PET-MAD, first guess at the structure, which DFT may not use (11 atoms): 13 s on 4 vCPUs (AMD EPYC).", "r²SCAN single point, 6 runs: from 7 s (11 atoms, 135 k-points, light settings) to 12 s (11 atoms, 128 k-points, spin-polarised, light settings) on 4 vCPUs (Intel Xeon), summing to 57 s.", "r²SCAN single point, 7 runs (spin-polarised): from 3 s (22 atoms, 64 k-points, light settings) to 26 s (22 atoms, 210 k-points) on 16 vCPUs, summing to 54 s.", "r²SCAN relaxation, 2 runs (spin-polarised): 5 s (22 atoms, 48 k-points, 5 steps) and 14 s (11 atoms, 392 k-points, 7 steps) on 16 vCPUs.", "r²SCAN single point with band energies, 2 runs (22 atoms, 210 k-points, spin-polarised): 13 s (bands at 29 k-points) and 31 s (bands at 150 k-points) on 16 vCPUs (Intel Xeon).", "Together these used 36 vCPU-minutes."]}}